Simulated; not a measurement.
{"formula": "SrCa3Ti4O12", "space_group": "Pm", "property": "phonon spectrum", "method": {"name": "harmonic phonons by finite displacements in r²SCAN", "program": "The DFT code for the forces and phonopy 4.13 for the interpolation, with our own scripts for the force constants and sums", "known_error": "In our tests of r²SCAN on insulators without moments, the highest optical frequency at Γ, without any longitudinal shift, was typically 1.3% from the measured one (91 crystals) and the entropy at 298 K 1.2% (62), with nine in ten within about 6 and 4%, but one soft polar mode was 30% too low."}, "notes": ["The force constants are from frozen waves at 8 distinct wavevectors, on a superlattice that is at least 10 Å across.", "The LO–TO splitting is from Born charges and ε∞ found by perturbation theory with r²SCAN.", "The optical frequencies at Γ are without the shift of the longitudinal modes.", "The sums over the modes are given whether or not the crystal survives to each temperature, and leave out anharmonicity and thermal expansion.", "An instability between the calculated wavevectors could be missed, as could a weak one to a uniform strain.", "The Debye temperature is that of a Debye spectrum with the same mean frequency, and can lie far from the usual one, which rests on the sound waves.", "Wavevectors q are in the reciprocal axes of the conventional cell.", "The remaining notes are on the crystal's structure and ground state.", "The gap in r²SCAN is typically 20 to 30% too narrow, by our tests."], "caution": "Some of these results are doubtful; see the notes after them.", "structure": {"cell": {"a": 5.421, "b": 7.679, "c": 5.462, "beta": 89.87}, "sites": [["Sr", "1a", -0.0031, 0, -0.0026], ["Ca", "1a", 0.4854, 0, 0.5129], ["Ca", "1b", 0.497, 0.5, 0.4457], ["Ca", "1b", 0.9851, 0.5, 0.9358], ["Ti", "2c", 0.4865, 0.252, 0.9775], ["Ti", "2c", 0.9892, 0.2535, 0.4719], ["O", "1a", 0.5466, 0, 0.9554], ["O", "1a", 0.926, 0, 0.4778], ["O", "1b", 0.0665, 0.5, 0.4864], ["O", "1b", 0.4225, 0.5, 0.0045], ["O", "2c", 0.2179, 0.2267, 0.7586], ["O", "2c", 0.2865, 0.2126, 0.267], ["O", "2c", 0.7154, 0.291, 0.6954], ["O", "2c", 0.7848, 0.2871, 0.1919]], "relaxed_in": "r²SCAN", "starting_structure": "a calculated one from the Materials Project"}, "values": {"has_imaginary_modes": null, "highest_frequency_cm-1": 821, "optical_frequencies_at_gamma_cm-1": [18, 39, 94, 108, 120, 121, 126, 128, 139, 152, 163, 169, 170, 177, 179, 187, 192, 200, 207, 214, 227, 233, 240, 261, 268, 271, 286, 302, 310, 325, 331, 344, 351, 360, 370, 404, 419, 433, 442, 453, 456, 461, 471, 486, 486, 491, 496, 513, 521, 524, 528, 538, 551, 561, 748, 786, 819], "highest_longitudinal_frequency_at_gamma_cm-1": 820, "frequencies_at_zone_boundary_cm-1": {"q = (0, 1/2, 0)": [54, 63, 87, 90, 110, 131, 140, 141, 143, 149, 149, 159, 172, 173, 177, 180, 187, 192, 197, 200, 214, 215, 224, 227, 247, 253, 277, 280, 292, 305, 305, 313, 319, 326, 340, 343, 389, 396, 400, 402, 451, 455, 467, 467, 472, 475, 479, 499, 506, 506, 512, 517, 526, 531, 536, 542, 742, 786, 802, 812], "q = (1/2, 0, 1/2)": [66, 76, 94, 96, 100, 106, 113, 128, 134, 137, 139, 145, 152, 154, 164, 172, 177, 192, 198, 209, 221, 225, 238, 260, 262, 269, 294, 299, 303, 305, 313, 318, 330, 331, 350, 358, 364, 370, 372, 374, 435, 454, 460, 467, 477, 485, 492, 494, 496, 507, 510, 515, 524, 547, 556, 560, 735, 760, 782, 795], "q = (0, 0, 1/2)": [77, 90, 108, 117, 123, 127, 134, 137, 139, 151, 157, 166, 174, 176, 203, 214, 216, 223, 223, 226, 226, 234, 235, 247, 275, 287, 296, 306, 315, 316, 320, 322, 335, 343, 347, 348, 362, 369, 403, 408, 408, 418, 433, 439, 485, 489, 496, 498, 506, 511, 518, 518, 520, 521, 544, 549, 778, 781, 793, 801], "q = (1/2, 0, 0)": [82, 87, 97, 109, 119, 123, 134, 136, 141, 149, 160, 169, 170, 186, 188, 194, 205, 206, 221, 228, 242, 244, 253, 256, 261, 265, 293, 294, 301, 308, 311, 317, 330, 341, 351, 359, 377, 379, 402, 408, 415, 417, 420, 430, 484, 492, 495, 502, 504, 510, 518, 520, 529, 531, 535, 536, 773, 785, 793, 803], "q = (1/2, 1/2, 1/2)": [85, 87, 113, 114, 119, 124, 129, 133, 138, 138, 142, 152, 155, 160, 163, 171, 221, 225, 236, 237, 245, 245, 249, 258, 269, 277, 295, 302, 307, 309, 317, 321, 347, 350, 353, 354, 381, 385, 387, 391, 418, 419, 426, 438, 466, 474, 482, 489, 497, 507, 510, 523, 537, 544, 556, 563, 760, 773, 779, 791], "q = (1/2, 1/2, 0)": [92, 106, 114, 115, 119, 129, 137, 140, 143, 149, 162, 163, 185, 187, 206, 208, 225, 226, 231, 233, 244, 251, 272, 282, 286, 294, 295, 301, 318, 320, 324, 331, 336, 338, 340, 345, 372, 378, 384, 392, 396, 404, 410, 410, 491, 498, 498, 501, 505, 506, 514, 519, 525, 528, 534, 537, 782, 796, 799, 806], "q = (0, 1/2, 1/2)": [104, 105, 110, 113, 121, 132, 136, 143, 149, 152, 157, 157, 190, 204, 208, 215, 221, 230, 233, 236, 266, 274, 276, 281, 291, 300, 303, 304, 313, 316, 322, 324, 326, 331, 332, 340, 374, 384, 394, 394, 398, 403, 414, 419, 490, 491, 493, 494, 497, 501, 514, 521, 533, 536, 537, 539, 785, 793, 800, 806]}, "dispersion_cm-1": {"(ζ, 0, 0)": {"ζ = 0": [0, 0, 0, 39, 81, 94, 108, 121, 126, 128, 139, 147, 152, 169, 169, 174, 179, 187, 192, 201, 204, 214, 227, 233, 240, 261, 268, 271, 286, 302, 307, 325, 331, 344, 351, 358, 370, 404, 419, 419, 442, 453, 456, 460, 470, 485, 486, 491, 496, 499, 513, 523, 524, 528, 543, 561, 748, 769, 788, 819], "ζ = 1/4*": [52, 63, 91, 103, 108, 119, 122, 131, 142, 143, 150, 160, 165, 174, 182, 182, 188, 193, 199, 199, 214, 239, 240, 251, 256, 262, 270, 289, 290, 305, 307, 320, 320, 339, 345, 377, 381, 383, 388, 415, 434, 444, 447, 454, 464, 484, 484, 499, 508, 512, 514, 518, 526, 528, 539, 551, 763, 771, 787, 818], "ζ = 1/2": [82, 87, 97, 109, 119, 123, 134, 136, 141, 149, 160, 169, 170, 186, 188, 194, 205, 206, 221, 228, 242, 244, 253, 256, 261, 265, 293, 294, 301, 308, 311, 317, 330, 341, 351, 359, 377, 379, 402, 408, 415, 417, 420, 430, 484, 492, 495, 502, 504, 510, 518, 520, 529, 531, 535, 536, 773, 785, 793, 803]}, "(0, ζ, 0)": {"ζ = 0": [0, 0, 0, 18, 90, 108, 120, 121, 125, 129, 139, 152, 163, 167, 170, 177, 179, 187, 192, 200, 207, 214, 227, 233, 238, 261, 268, 271, 286, 302, 310, 325, 331, 343, 351, 360, 370, 403, 409, 433, 441, 453, 456, 461, 471, 478, 486, 486, 491, 496, 514, 521, 525, 538, 551, 561, 733, 784, 786, 820], "ζ = 1/4*": [32, 52, 71, 80, 91, 111, 128, 131, 138, 140, 154, 157, 165, 177, 179, 181, 183, 187, 190, 204, 210, 212, 225, 228, 239, 252, 262, 269, 289, 295, 307, 316, 324, 340, 354, 371, 377, 400, 404, 410, 450, 454, 460, 461, 467, 482, 486, 488, 493, 500, 517, 519, 528, 535, 547, 548, 737, 785, 792, 818], "ζ = 1/2": [54, 63, 87, 90, 110, 131, 140, 141, 143, 149, 149, 159, 172, 173, 177, 180, 187, 192, 197, 200, 214, 215, 224, 227, 247, 253, 277, 280, 292, 305, 305, 313, 319, 326, 340, 343, 389, 396, 400, 402, 451, 455, 467, 467, 472, 475, 479, 499, 506, 506, 512, 517, 526, 531, 536, 542, 742, 786, 802, 812]}, "(0, 0, ζ)": {"ζ = 0": [0, 0, 0, 39, 94, 101, 108, 121, 126, 128, 139, 144, 160, 168, 169, 172, 179, 187, 192, 201, 207, 214, 227, 233, 240, 261, 268, 271, 286, 297, 310, 325, 331, 344, 351, 360, 369, 404, 419, 432, 442, 453, 456, 460, 469, 471, 486, 490, 492, 496, 513, 524, 528, 535, 551, 561, 748, 770, 786, 819], "ζ = 1/4*": [51, 69, 97, 103, 109, 115, 121, 134, 141, 142, 152, 163, 165, 174, 183, 190, 193, 198, 206, 207, 219, 225, 235, 256, 257, 269, 273, 291, 295, 305, 309, 319, 321, 333, 346, 360, 385, 393, 397, 421, 431, 445, 452, 460, 466, 482, 484, 488, 498, 500, 514, 520, 525, 540, 548, 552, 762, 773, 784, 818], "ζ = 1/2": [77, 90, 108, 117, 123, 127, 134, 137, 139, 151, 157, 166, 174, 176, 203, 214, 216, 223, 223, 226, 226, 234, 235, 247, 275, 287, 296, 306, 315, 316, 320, 322, 335, 343, 347, 348, 362, 369, 403, 408, 408, 418, 433, 439, 485, 489, 496, 498, 506, 511, 518, 518, 520, 521, 544, 549, 778, 781, 793, 801]}}, "density_of_states": {"bin_width_cm-1": 50, "percent_of_modes": [0, 3, 12, 11, 12, 10, 9, 8, 6, 8, 12, 1, 0, 0, 0, 5, 1]}, "mean_frequency_cm-1": 339, "mean_frequency_by_element_cm-1": {"Sr": 151, "Ca": 190, "Ti": 299, "O": 405}, "debye_temperature_of_the_mean_frequency_K": 650, "widest_gap_cm-1": 170, "branch_groups": [{"branches": 56, "range_cm-1": [0, 563], "kinetic_energy_percent": {"O": 58, "Ti": 21, "Ca": 16}}, {"branches": 4, "range_cm-1": [733, 821], "kinetic_energy_percent": {"O": 92}}], "zero_point_energy_meV_per_atom": 63.0, "vibrational_free_energy_meV_per_atom": {"50 K": 63, "100 K": 62, "200 K": 53, "298 K": 36, "600 K": -51, "1000 K": -223}, "vibrational_entropy_J_per_K_mol_atoms": {"50 K": 0.9, "100 K": 4.4, "200 K": 12.6, "298 K": 19.7, "600 K": 34.9, "1000 K": 47.1}, "isochoric_heat_capacity_J_per_K_mol_atoms": {"50 K": 2.5, "100 K": 8.0, "200 K": 15.8, "298 K": 19.6, "600 K": 23.3, "1000 K": 24.3}, "isochoric_specific_heat_at_298_K_J_per_g_K": 0.663, "mean_on_site_force_constant_N_per_m": {"Sr": 146, "Ca": 104, "Ti": 323, "O": 184}, "rms_displacement_along_one_axis_at_298_K_Å": null, "rms_displacement_along_one_axis_at_0_K_Å": null, "rms_displacement_by_axis_at_298_K_Å": null}, "ground_state": {"method": "r²SCAN", "program": "dft", "energy_above_hull_meV_per_atom": 11, "magnetic_order": "none"}, "notes_on_the_results": {"notes": ["No mode is imaginary at the wavevectors that were calculated. Between them the interpolation dips to 11i cm⁻¹ in a few modes, which is probably its own error.", "The zone's boundary is listed only where a wave doubles the cell. The softest mode there has 73% of its kinetic energy on Ti and 15% on Ca.", "The displacements are unsettled and may be far off, and the sums at 50 to 200 K are less sure than the rest, since they rest on the longest waves, which the interpolation makes too soft.", "A mode at Γ or on the zone's boundary is too soft, beside the calculation's noise, to be sure of its frequency or that it's real.", "The dispersion's lines are in the reciprocal axes of the conventional cell, and run from Γ up to the wave that doubles the primitive cell. A point with * is interpolated, which is least sure for the lowest branches, and can make a real mode imaginary. At ζ = 0 the longitudinal modes have their shift for that direction. Here the interpolation may well make the lowest modes too soft."]}, "run_times": {"this_property": ["r²SCAN single point, 69 runs (20 atoms, 64 k-points): 23 to 60 s each on 4 vCPUs, summing to 50 min.", "r²SCAN single point, 222 runs (40 atoms, 32 k-points): 12 to 49 s each on 16 vCPUs, summing to 76 min.", "r²SCAN DFPT permittivity and Born charges with their ground state (20 atoms, 72 k-points, further k-points of its own for the field's response): 39 s on 16 vCPUs (AMD EPYC).", "phonopy, phonon spectrum and thermal properties from given force constants (20 atoms): 7 s on 4 vCPUs (AMD EPYC).", "phonopy, phonon density of states from given force constants (20 atoms): 4 s on 4 vCPUs (AMD EPYC).", "phonopy, phonon dispersion from given force constants (20 atoms): 1 s on 4 vCPUs (AMD EPYC).", "Together these used 24 vCPU-hours."]}}